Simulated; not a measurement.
{"formula": "C10H6F2N4", "space_group": "P-1", "property": "orbital make-up of the electronic states", "method": {"name": "r²SCAN+rVV10, with Löwdin's projections of the states", "program": "our DFT code", "known_error": "In our tests on 61 crystals, our DFT code and VASP agreed within 0.05 eV on a centre and 1 point on a share nine times in ten, but another choice of orbitals often changes a share by 10 to 60% of itself, and typically moves a centre by 0.1 eV, or by 0.3 for an early metal's d and 0.7 for a metal's p."}, "notes": ["Our DFT code projects the states on free atoms' orbitals, made orthogonal by Löwdin's method, and our own script averages over energy, so counts and shares are approximate.", "A shell's centre is the mean energy of the middle 80% of its filled states, over all its element's atoms, and its marks are the means around their 10% and 90% points. Its count includes its share of the bonds, so a formally empty shell has one too.", "Energies are from the valence-band top, and states are counted down to −12 eV. A shell may have gaps between its marks, so its centre is a mean and needn't be a level. Weight in a distant band can pull a mark far out, and the centre too.", "The shares of the highest filled and the lowest empty state are means over any states that are degenerate with them. Those within 0.3 eV can differ, since a flatter band nearby can outweigh that state.", "The rest of the states lies in shells that aren't named, such as most elements' outer s, or in no orbital, as between the atoms."], "caution": "Some of these results are doubtful; see the notes after them.", "structure": {"cell": {"a": 5.022, "b": 8.49, "c": 10.784, "alpha": 77.04, "beta": 84.23, "gamma": 76.84}, "sites": [["C", "2i", 0.02, 0.4936, 0.3134], ["C", "2i", 0.0257, 0.3337, 0.6989], ["C", "2i", 0.1528, 0.9866, 0.7592], ["C", "2i", 0.1575, 0.5973, 0.608], ["C", "2i", 0.1584, 0.7543, 0.2186], ["C", "2i", 0.2446, 0.4073, 0.2484], ["C", "2i", 0.2539, 0.0776, 0.6325], ["C", "2i", 0.38, 0.6638, 0.1559], ["C", "2i", 0.4217, 0.4904, 0.1722], ["C", "2i", 0.4381, 0.2531, 0.9271], ["H", "2i", 0.1299, 0.8649, 0.7517], ["H", "2i", 0.13, 0.0712, 0.5562], ["H", "2i", 0.2169, 0.985, 0.1319], ["H", "2i", 0.3, 0.9705, 0.8317], ["H", "2i", 0.3706, 0.3077, 0.5782], ["H", "2i", 0.4667, 0.022, 0.6115], ["N", "2i", 0.114, 0.9208, 0.2045], ["N", "2i", 0.2398, 0.2482, 0.6388], ["N", "2i", 0.2911, 0.1811, 0.9943], ["N", "2i", 0.3054, 0.6717, 0.5438], ["F", "2i", 0.2847, 0.2423, 0.2682], ["F", "2i", 0.3575, 0.5904, 0.8857]], "relaxed_in": "r²SCAN+rVV10", "starting_structure": "a measured one from the Crystallography Open Database"}, "values": {"filled_shells": {"C 2p": {"electrons_per_atom": 2.4, "centre_eV": -6.28, "lower_mark_eV": -10.0, "upper_mark_eV": -2.4}, "H 1s": {"electrons_per_atom": 0.6, "centre_eV": -6.6, "lower_mark_eV": -10.2, "upper_mark_eV": -3.1}, "N 2p": {"electrons_per_atom": 3.5, "centre_eV": -5.13, "lower_mark_eV": -9.0, "upper_mark_eV": -1.6}, "F 2p": {"electrons_per_atom": 5.2, "centre_eV": -7.24, "lower_mark_eV": -10.4, "upper_mark_eV": -4.6}}, "shares_within_0.3_eV_of_the_valence_band_top_percent": {"C 2p": 47, "N 2p": 42, "F 2p": 5, "H 1s": 3, "the rest": 3}, "shares_within_0.3_eV_of_the_conduction_band_bottom_percent": {"C 2p": 61, "N 2p": 34, "F 2p": 1, "H 1s": 1, "the rest": 4}, "shares_of_the_highest_filled_state_percent": {"C 2p": 48, "N 2p": 42, "F 2p": 5, "H 1s": 2, "the rest": 3}, "shares_of_the_lowest_empty_state_percent": {"C 2p": 59, "N 2p": 35, "F 2p": 1, "the rest": 5}}, "ground_state": {"method": "r²SCAN+rVV10", "program": "our DFT code", "energy_above_hull_meV_per_atom": 348, "magnetic_order": "none"}, "notes_on_the_results": {"notes": ["What a shell has below the lowest energy that is counted, as in the 2s bands of N, O and F, is left out, so its count can be short. That limit may run through a band here, so the marks and centres of C 2p, H 1s and F 2p may depend on it.", "The remaining notes are on the crystal's structure and ground state.", "Its volume ends 8% smaller than in the measured structure from which it began. The calculation leaves out thermal and zero-point expansion.", "In our tests on crystals of molecules, so narrow a gap in r²SCAN+rVV10 was typically 25 to 40% narrower than HSE06's, which may itself be too narrow."]}, "run_times": {"this_property": ["Our DFT code, r²SCAN+rVV10 single point with density of states (44 atoms, 45 k-points, 504-point k-mesh for the density of states): 69 s on 16 vCPUs (AMD EPYC)."]}}